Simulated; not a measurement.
{"series": "The residual resistivity of metals with V on sites of the host, about 25 for each 100 of all the crystal's sites", "what_changes": "the host", "about": "These values are gathered from the members' own records, and the series may have further members that aren't given here. A pair of members is compared in the methods that have both. The methods disagree on it if two put it in opposite orders, each by more than any stated margin, and it's otherwise too close to tell if one is within that margin. Signs are counted likewise. A percentage is null where the mean size is within the margin. Agreement between methods doesn't show that they're right.", "quantities": [{"quantity": "the residual resistivity, in µΩ·cm", "methods_and_checks": ["The Kubo–Greenwood formula on plane-wave DFT in VASP, with our own extrapolation from an added scattering rate η to none, in three random supercells of about 200 sites, with their atoms at rest after relaxations by a learned potential and then PBEsol. The cells' scatter leaves a value unsure by several per cent or more, in all the methods alike, so close members' order is unsure. We didn't calculate whether a crystal would hold so much disorder. We compared about 680 of our results with about 3 defects for each 100 sites, in PBEsol, with the dilute limit by another method and program, which they needn't match exactly. In hosts with ample carriers, about 530 defects with no spin gave a median of 0.99 times that limit, with four fifths between 0.78 and 1.22 times, and all between 0.3 and 2.5. Another 70 weak scatterers, whose limit is under 5 µΩ·cm, gave 0.8 to 2.3 times, and 34 that were run with spin 0.2 to 1.9. In semimetals and other hosts with few carriers, 46 gave 0.1 to 3.3 times. That leaves out the cases that we call unresolved and ten whose guests lay in another place, and no larger amount was compared. The functionals share these errors, so their spread is no bound on them. This method narrowly passed its lab check on crystals. r²SCAN (or PBEsol, for three with moments) was off by a factor of 1.32 on average, where our limit for passing is 1.35, against the measured residual resistivities of 21 crystals with 2 to 26% of vacancies or solutes. It gave 0.6 to 1.3 times the measured value, but 3.5 times for one nitride whose perfect crystal is unstable. It put in the right order all ten pairs that differ only in amount, and whose measured values differ by over 20%. None had interstitials or exchanged atoms, and none was of NiAl, TiN, Ru, Mo, Rh or Ir."], "members": [{"member": "Mo (bcc), with 25.0 for each 100 of all its sites", "r²SCAN": 6.3, "PBEsol": 5.5, "LDA": 5.1}, {"member": "W (bcc), with 25.0 for each 100 of all its sites", "note": "In r²SCAN, PBEsol and LDA a higher range of η moves the value by over 20%. Spin–orbit coupling, which these values lack, raised the resistivity of a lone defect of their sort by 56% in our other runs.", "r²SCAN": 4.2, "PBEsol": 3.7, "LDA": 3.3}], "agreement": {"margin": 2.0, "all methods": {"on_each_member's_sign": {"agree": 2, "disagree": 0}, "on_each_pair's_order": {"agree": 0, "disagree": 0, "too_close_to_tell": 1}}, "PBEsol against r²SCAN": {"on_each_member's_sign": {"agree": 2, "disagree": 0}, "on_each_pair's_order": {"agree": 0, "disagree": 0, "too_close_to_tell": 1}, "mean_difference": -0.65, "mean_absolute_difference_as_percent_of_the_mean_size": 12.4, "mean_absolute_difference_in_changes_between_members_as_percent_of_their_mean_size": 14.3}, "LDA against r²SCAN": {"on_each_member's_sign": {"agree": 2, "disagree": 0}, "on_each_pair's_order": {"agree": 0, "disagree": 0, "too_close_to_tell": 1}, "mean_difference": -1.05, "mean_absolute_difference_as_percent_of_the_mean_size": 20.0, "mean_absolute_difference_in_changes_between_members_as_percent_of_their_mean_size": 14.3}}}]}